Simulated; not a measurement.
{"subject": "Zn₂SnO₄ with Si on 12.5% of the Sn sites (1.5×10²¹ cm⁻³)", "series": ["Dopants on 12.5% of the Sn sites of Zn₂SnO₄ (1.5×10²¹ cm⁻³)", "Si on Sn in Zn₂SnO₄"], "host": {"name": "Zn₂SnO₄", "space_group": "P4_122", "conventional_vectors_ang": {"a": [6.133, 0.0, 0.0], "b": [0.0, 6.133, 0.0], "c": [0.0, 0.0, 8.615]}, "about": "Its lattice was relaxed beforehand in our DFT code, with r²SCAN. It's an inverse spinel with its octahedral Zn and Sn ordered.", "conduction_edge_at": "Γ", "valence_edge_at": "0.56 of the way from Γ to Z"}, "cell": {"about": "One neutral dopant in a periodic cell with the undoped lattice, so the dopants form an ordered array, all of them substitutional, with no pairs, clusters or compensating defects. It doesn't show whether so much can be dissolved, or how much of it would be active in a real sample. In particular, one neutral dopant can't form a negative DX centre by taking another's electron.", "formula": "Zn16Sn7O32Si", "nearest_dopants_apart_ang": 8.7, "vectors_ang": [[6.133, 6.133, 0.0], [-6.133, 6.133, 0.0], [0.0, 6.133, 8.615]]}, "structure": {"method": "r²SCAN in VASP 6.6.1 (our patched build), on a k-mesh of 3×3×3, through Γ, with our own optimiser. PBEsol first relaxed 6 starts with no symmetry in a cell of 56 atoms: the dopant on its site, with its neighbours moved out or in, with a bond broken in either of two ways, and shaken. r²SCAN then relaxed the lowest few there, each with the symmetry that it nearly had, and the best once more with no symmetry and a bond stretched. A form with less symmetry is taken only if it's lower by about 0.03 eV. In r²SCAN, a dopant whose valence differs from the replaced atom's began with a moment, and unless one is given lost it, or was lower without it. A hybrid's own relaxation, which wasn't run, might trap a carrier that this leaves free.", "site": "Sn site, beside 6 O", "point_group": "2", "keeps_the_site's_symmetry": true, "dopant's_move_ang": 0.03, "bonds_ang": ["O 1.785", "O 1.785", "O 1.845", "O 1.845", "O 1.897", "O 1.897"], "the_replaced_atom's_bonds_ang": ["O 2.035", "O 2.035", "O 2.080", "O 2.080", "O 2.112", "O 2.112"], "atoms_near_the_dopant_ang": ["Si 0.000 0.000 0.000", "O 1.295 -1.229 -0.002", "O -1.295 -1.229 0.003", "O 0.076 0.111 1.840", "O -0.077 0.111 -1.840", "O 1.326 1.356 0.030", "O -1.326 1.356 -0.030", "Zn -3.007 -0.095 0.031", "Zn 1.605 -1.457 2.085", "Zn 3.007 -0.095 -0.031", "Zn -1.605 -1.457 -2.085", "Sn 1.591 1.585 2.081", "Sn -1.592 1.585 -2.081", "Zn 1.476 -2.941 -1.041", "Zn -1.476 -2.941 1.041", "Zn -1.479 0.074 3.164", "Zn 1.479 0.074 -3.164", "Zn -1.501 3.075 1.058", "Zn 1.501 3.075 -1.058", "O 2.971 0.088 2.069", "O -2.971 0.088 -2.069", "O -3.136 0.096 2.100", "O 3.136 0.095 -2.100", "O -0.138 -3.039 -2.244", "O 0.138 -3.040 2.244", "O 0.137 3.101 2.226", "O -0.137 3.101 -2.226"]}, "lattice_strain": {"method": "r²SCAN in VASP 6.6.1 (our patched build): the doped cell's stress, less the undoped cell's and corrected for the plane waves' cutoff and the forces left on its atoms, over the host's stiffness. This is the strain that would free the cell, to first order, averaged over the dopant's orientations. It includes the free carriers' own effect. The bands below are at the undoped lattice, and the gap's further change is the undoped host's under this strain, in r²SCAN.", "known_error": "Against measured lattices, for 17 dopants in Si, Ge, diamond, GaAs, GaSb and two oxides, the median error in the strain over the dopants' density was 0.25 Å³, or 9%, with every sign right, which passed our check. In those oxides, Nb's in SrTiO₃ was 1% too large, and Sn's in In₂O₃ 37% too small. It has no layered host.", "mean_linear_strain_percent": -0.698, "by_axis_percent": {"across c": -0.664, "along c": -0.767}, "linear_strain_over_the_dopants'_density_ang3": -4.53, "gap's_further_change_eV": 0.089}, "bands": {"method": "Each method is a self-consistent run in VASP 6.6.1 (our patched build) on the structure above, with a Gaussian smearing of 0.08 eV and no spin–orbit coupling. Our own script unfolds its orbitals by projecting them on the host's Bloch states. A doped cell's band edge is where most of the weight of the host's edge state has gone, so the dopant's own states may lie in the gap beyond it. Where the dopant splits degenerate states, an edge or valley is the mean of those that fold onto one k-point of the cell. Changes are from the same cell with no dopant, and an edge's own shift is against the mean potential at the cores of the host's atoms beyond the dopant's neighbours. A share on an atom is that of the weight within all the atoms' spheres. Carriers count as free where over half of their orbital (or 35%, if that gives a whole number of them) lies on the host's few states nearest the edge, or nearly all on its nearest dozen, and the edge itself holds some. Two filled orbitals that share one such state evenly count as one. The plane waves reach 430 eV, with the PAW files O_GW, Si_GW, Sn_d and Zn_GW. The array folds host states near the conduction edge onto each other, and the dopant's self-consistent potential mixes them. The scattering potential is the root-mean-square matrix element between those that first become nearly level, about 1.69 eV from the edge and 0.81 Å⁻¹ apart, times the cell's volume. Where a second band is nearly level at the same wavevector, the mean includes the element with it too, which may be zero by symmetry. In the Born approximation the rate of scattering between them goes as its square. It isn't a mobility, and says nothing of scattering between other states. It's left out where the dopant mixes them strongly with further levels.", "known_error": "It missed our check on the differences between one host's dopants. In our tests on F in ZnO and Al in Si, a cutoff of 620 eV with finer grids moved the meta-GGAs' change of gap, Fermi level and mass by at most 1%. For Al in 54 atoms of Si, a finer k-mesh moved HSE06's by 3%, 1% and under 1%. The array's shape matters. For 147 dopants in two shapes of cell, scaled to one concentration, r²SCAN's change of gap differed by a median of 0.012 eV (28% of it), and for one in ten by over 0.04 eV, or more than its own size.", "HSE06, a screened hybrid": {"k_mesh": "2×2×2, shifted off Γ", "spin": "It was run without spin.", "outcome": "It gives no free carriers.", "undoped_gap_eV": 3.226, "gap_change_eV": -0.012, "conduction_edge": {"shift_eV": 0.034, "weight_kept_percent": 99, "on_the_dopant_percent": 1.3}, "valence_edge": {"shift_eV": 0.046, "weight_kept_percent": 95, "on_the_dopant_percent": 0.0, "split_between": [{"shift_eV": 0.016, "weight_percent": 76}, {"shift_eV": 0.176, "weight_percent": 18}]}, "gap_between_the_cell's_filled_and_empty_bands_at_the_k_points_run_eV": 3.085, "conduction_band_at_the_level_that_one_electron_for_each_dopant_would_reach": {"slope_over_the_undoped_band's": 0.99, "with_only_the_seven_nearest_put_down_to_the_array": 0.99, "with_the_array's_own_slowing": 0.98, "weight_kept_percent": 97, "on_the_dopant_percent": 0.6, "mostly_in_its_shell": "s", "on_the_replaced_atom_when_undoped_percent": 3.0}, "scattering_potential_for_electrons_eV_ang3": 44.0, "notes": ["The cell's own gap is narrower than that between these edges, since other states lie between them."]}, "r²SCAN, a meta-GGA": {"k_mesh": "4×4×4, shifted off Γ", "spin": "It was run without spin.", "outcome": "It gives no free carriers.", "undoped_gap_eV": 2.006, "gap_change_eV": 0.0, "conduction_edge": {"shift_eV": 0.027, "weight_kept_percent": 99, "on_the_dopant_percent": 1.3}, "valence_edge": {"shift_eV": 0.028, "weight_kept_percent": 95, "on_the_dopant_percent": 0.0, "split_between": [{"shift_eV": 0.0, "weight_percent": 74}, {"shift_eV": 0.131, "weight_percent": 21}]}, "gap_between_the_cell's_filled_and_empty_bands_at_the_k_points_run_eV": 1.901, "conduction_band_at_the_level_that_one_electron_for_each_dopant_would_reach": {"slope_over_the_undoped_band's": 0.99, "with_only_the_seven_nearest_put_down_to_the_array": 0.99, "with_the_array's_own_slowing": 0.98, "weight_kept_percent": 97, "on_the_dopant_percent": 0.6, "mostly_in_its_shell": "s", "on_the_replaced_atom_when_undoped_percent": 2.7}, "scattering_potential_for_electrons_eV_ang3": 39.0, "notes": ["The cell's own gap is narrower than that between these edges, since other states lie between them."]}, "TASK, a meta-GGA made for band gaps": {"k_mesh": "4×4×4, shifted off Γ", "spin": "It was run without spin.", "outcome": "It gives no free carriers.", "undoped_gap_eV": 2.892, "gap_change_eV": 0.017, "conduction_edge": {"shift_eV": 0.045, "weight_kept_percent": 99, "on_the_dopant_percent": 1.1}, "valence_edge": {"shift_eV": 0.027, "weight_kept_percent": 95, "on_the_dopant_percent": 0.0, "split_between": [{"shift_eV": -0.004, "weight_percent": 73}, {"shift_eV": 0.131, "weight_percent": 22}]}, "gap_between_the_cell's_filled_and_empty_bands_at_the_k_points_run_eV": 2.804, "conduction_band_at_the_level_that_one_electron_for_each_dopant_would_reach": {"slope_over_the_undoped_band's": 1.0, "with_only_the_seven_nearest_put_down_to_the_array": 0.99, "with_the_array's_own_slowing": 0.97, "weight_kept_percent": 96, "on_the_dopant_percent": 0.5, "mostly_in_its_shell": "s", "on_the_replaced_atom_when_undoped_percent": 3.1}, "scattering_potential_for_electrons_eV_ang3": 50.0, "notes": ["The cell's own gap is narrower than that between these edges, since other states lie between them."]}, "LAK, a meta-GGA made for gaps and bonding": {"k_mesh": "4×4×4, shifted off Γ", "spin": "It was run without spin.", "outcome": "It gives no free carriers.", "undoped_gap_eV": 2.263, "gap_change_eV": -0.015, "conduction_edge": {"shift_eV": 0.016, "weight_kept_percent": 99, "on_the_dopant_percent": 1.3}, "valence_edge": {"shift_eV": 0.03, "weight_kept_percent": 95, "on_the_dopant_percent": 0.0, "split_between": [{"shift_eV": 0.002, "weight_percent": 74}, {"shift_eV": 0.135, "weight_percent": 21}]}, "gap_between_the_cell's_filled_and_empty_bands_at_the_k_points_run_eV": 2.143, "conduction_band_at_the_level_that_one_electron_for_each_dopant_would_reach": {"slope_over_the_undoped_band's": 0.99, "with_only_the_seven_nearest_put_down_to_the_array": 0.99, "with_the_array's_own_slowing": 0.98, "weight_kept_percent": 97, "on_the_dopant_percent": 0.7, "mostly_in_its_shell": "s", "on_the_replaced_atom_when_undoped_percent": 2.8}, "scattering_potential_for_electrons_eV_ang3": 38.0, "notes": ["The cell's own gap is narrower than that between these edges, since other states lie between them."]}, "agreement": "The methods agree on the number of free carriers. At the undoped lattice the gap narrows in HSE06 and LAK, and changes by no more than 0.01 eV in r²SCAN, and widens in TASK."}, "run_times": ["PBEsol relaxation of a doped cell in VASP, 6 runs (56 atoms): 374 to 592 s each on 8 vCPUs (AMD EPYC, Intel Xeon).", "r²SCAN relaxation of a doped cell in VASP, 2 runs (56 atoms): 924 to 1,901 s each on 32 vCPUs (AMD EPYC, Intel Xeon).", "r²SCAN stress of the doped cell in VASP (56 atoms): 1,065 s on 32 vCPUs (Intel Xeon).", "r²SCAN stress of the undoped cell in VASP (56 atoms): 788 s on 32 vCPUs (AMD EPYC).", "r²SCAN bands of the doped cell in VASP (56 atoms): 781 s on 32 vCPUs (Intel Xeon).", "r²SCAN bands of the undoped cell in VASP (56 atoms): 653 s on 32 vCPUs (AMD EPYC).", "TASK bands of the doped cell in VASP (56 atoms): 1,040 s on 32 vCPUs (AMD EPYC).", "TASK bands of the undoped cell in VASP (56 atoms): 487 s on 32 vCPUs (AMD EPYC).", "LAK bands of the doped cell in VASP (56 atoms): 797 s on 32 vCPUs (AMD EPYC).", "LAK bands of the undoped cell in VASP (56 atoms): 460 s on 32 vCPUs (AMD EPYC).", "HSE06 bands of the doped cell in VASP (56 atoms): 3,642 s on 32 vCPUs (AMD EPYC).", "HSE06 bands of the undoped cell in VASP (56 atoms): 4,533 s on 32 vCPUs (AMD EPYC)."]}